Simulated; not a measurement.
{"formula": "Ba4Sr4Ca5", "space_group": "I4/m", "property": "magnetic moments under pressure", "method": {"name": "r²SCAN, from cells of slightly less and more volume with the shape and atoms relaxed, at 0 K", "program": "dft", "known_error": "In our tests of r²SCAN on three strongly magnetic metals, the net moment's fall with pressure was within 12% of the measured one in two of them, but three times too small in YFe₂, and in 29 crystals whose d ln m/d ln V was 1 or more, another meta-GGA found no magnetic order in half, and typically differed by a factor of two in the rest."}, "caution": "The crystal's structure or ground state is in some doubt; see the notes after the results.", "values": {"log_moment_slope_with_log_volume": -0.16, "hydrostatic_bulk_modulus_GPa": 12.0}, "structure": {"cell": {"a": 17.603, "c": 4.545}, "sites": [["Ba", "8h", 0.1479, 0.2329, 0], ["Sr", "8h", 0.0568, 0.633, 0], ["Ca", "2a", 0, 0, 0], ["Ca", "8h", 0.3268, 0.4587, 0]], "relaxed_in": "r²SCAN", "starting_structure": "a calculated one from the Alexandria database"}, "ground_state": {"method": "r²SCAN", "program": "dft", "energy_above_hull_meV_per_atom": 17, "magnetic_order": "ferromagnetic"}, "notes_on_the_results": {"notes": ["With 2% less and more volume (steps of 0.02 in ln V), and the shape and atoms relaxed, in the same magnetic order, the pressure changes by +0.25 and −0.23 GPa, which is a bulk modulus of 12.0 GPa. Each 1% of volume changes a by 0.36% and c by 0.28%.", "The integral of the spin density's size, which is 0.59 μB per atom, changes by +0.30% when squeezed and by −0.34% when stretched, so d ln m/d ln V is −0.16. The net moment changes by +0.029 and −0.030 μB per formula unit.", "The remaining notes are on the crystal's structure and ground state.", "The crystal's relaxation moved far from the starting structure.", "DFT often gives a metal weak moments that the real one lacks, so this one's may not be real."]}, "run_times": {"this_property": ["r²SCAN relaxation in a fixed cell, 9 runs (13 atoms, 135 k-points, spin-polarised): from 2.2 min (2 steps) to 4.9 min (5 steps) on 16 vCPUs (AMD EPYC), summing to 30 min."]}}